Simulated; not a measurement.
{"title": "Selective deposition: MoO₂Cl₂ [dichlorodioxomolybdenum] on a layer of the inhibitor aniline on hydroxylated monoclinic ZrO₂(-111), with 4.5 bridging OH per nm²", "layer": {"each_molecule_binds_by": "aniline + OH* → C₆H₆N* + H₂O", "molecules_in_the_full_cell": 3, "molecules_per_nm2": 2.3, "note": "The layer is taken as given here, whether or not it would form and last at a process's temperature."}, "notation": "A star marks what is bound to the surface, and an inhibitor's group is written as its formula in square brackets.", "series": [{"series": "Selective deposition: MoO₂Cl₂ [dichlorodioxomolybdenum] on a layer of aniline on each surface", "what_changes": "the surface"}, {"series": "Selective deposition: each precursor on a layer of aniline on hydroxylated monoclinic ZrO₂(-111), with 4.5 bridging OH per nm²", "what_changes": "the precursor"}, {"series": "Selective deposition: MoO₂Cl₂ [dichlorodioxomolybdenum] on a layer of each inhibitor on hydroxylated monoclinic ZrO₂(-111), with 4.5 bridging OH per nm²", "what_changes": "the inhibitor"}], "method": {"slab": "The slab was cut from the bulk crystal, with 3 trilayers, of which the lowest is held. Water was split on it, at places that were sought with the learned potential PET-MAD and ranked in r²SCAN+rVV10. Its back has the same ending, which is held too. Learned potentials proposed the layer's packing. For this record DFT relaxed all but the 45 held atoms of the slab's 159 (Zr₃₆C₁₈H₂₇N₃O₇₅), in a periodic cell of 11.97 by 12.18 Å at 114° (1.33 nm²) that is 27.5 Å high. Those atoms and that height are the full layer's.", "dft": "Plane-wave PAW DFT, with a cutoff of 540 eV (around which the plane waves fade out), the Γ point alone, Gaussian smearing of 0.01 eV and a dipole correction. Each gas is one molecule in a box, at the same cutoff. Structures were converged on r²SCAN+rVV10's own forces, to 0.05 eV/Å, or at worst 0.1, unless a doubt says otherwise, by our optimiser, in which a learned potential only chooses the next point. Each energy is then a single point with a search for lower electronic states, magnetic ones included. The values in HSE06-D3(BJ), optB88-vdW and rev-vdW-DF2 are such single points on r²SCAN+rVV10's structures, and not those methods' own minima or saddles.", "search": "The structures were proposed by the potential PET-MAD (PET-MAD-S 1.6, learned from r²SCAN without spin), with D3(BJ) added. For binding, the whole precursor was dropped on the layer from up to 32 starts, and the lowest were briefly annealed with the layer. A reaction's own start counts as bound too, unless the potential's way in to it has a hump that would hinder it. A lower start behind such a hump is noted, or listed as a reaction if it binds by over 1.8 eV. Each search's energies count from the lowest, in DFT, of a few forms of the layer alone, among them any lower one that it had itself made. These reactions were searched, unless a note says otherwise: the sort that is fastest on the clean face and up to two others, at the roomiest places that the layer leaves, and the likeliest of a few sorts of attack on the inhibitor. For each, the precursor was lowered into the layer from up to 32 starts, held with its bonds half made, and annealed. The lowest structures were climbed to saddles, or scanned along those bonds. Where the top was low, the precursor was also drawn back out by stages, to look for a higher point on its way in. DFT then converged the best path's top and its products, but didn't follow the path between them. A saddle has a negative curvature in DFT along the reacting bonds, and may have soft unstable motions besides. Where none was reached, the top is a structure that springs held, without the springs' energy, which can lie above or below the true saddle. Where the way in has a top too, the values are for the one whose free energy at 500 K is estimated to be higher, and each rate takes whichever is higher by its own method and temperature. A second learned potential also annealed some of the best structures, and its structure is used where DFT found that clearly lower. A lower pose or path, or another reaction altogether, may exist.", "states": "All of these are r²SCAN+rVV10's, unless a key names another method. An atom's number is its place in the cell, and a bonded neighbour is any atom within about 1.3 times the sum of the covalent radii, which at a saddle can be a mere contact. Energies count from the surface before the step, with any arriving gas far away. A slab's gap and edges are those of the whole thin slab at its k-points, surface states and underside included, so they aren't the material's own. The dipole is the whole cell's, and is positive where its positive end is on top. The room above a site is the mean distance to the inhibitors' nearest heavy atom from points 1.5, 3 and 4.5 Å above it, each counted up to 6 Å. Positions are those of the precursor and the atoms that hold it, with the vacuum along +z.", "rates": "Rates are by transition-state theory, from each named method's energies on r²SCAN+rVV10's structures, with a value for each temperature. The spread is the range of the methods' logarithms. rev-vdW-DF2 and optB88-vdW are close kin, so their agreement shows little. Gases are ideal, with their translation, rigid rotation, symmetry number and spin. Vibrations from the clean face are r²SCAN+rVV10's harmonic ones for the same sort of state without the inhibitor, so they leave out any entropy that crowding takes. Estimated vibrations come from a rule of ours, which turns a gas's rigid motions into soft vibrations and is fitted to calculated ones, so their prefactors are only typical ones. On 919 calculated states, most of them outside that fit, it misses the free energy's thermal part by 12% on average (about 13-fold in a rate at 280 °C), and by far more with bulky ligands, so it's shifted to match a like calculated state where there is one. Every site is taken to cover 0.2 nm², to match the calculated one, to ignore its neighbours and to trap each molecule that strikes it while it's empty. Desorption follows from that by detailed balance. “At once” marks a constant over kT/h, about 10¹³ s⁻¹, where this theory fails and no spread is given. A reaction's rate is how fast an unreacted site is converted for good, if that were its only reaction. A product can fall back until its by-product leaves, or until a further step uses it up, which is assumed to take a second. Only the time that a site spends unreacted is counted, so a rate can exceed that step's. A reaction with no barrier, whose product lies below the bound molecule, is taken straight from the gas, with no wait as that molecule, so its rate is an upper limit. The rate includes the wait for a molecule, so it can't exceed the collisions, and methods that all reach that limit may still differ on the barrier. Tunnelling, other conformers and a weakly bound molecule's free gliding are left out, so the spread isn't the whole error. These are single steps on an ideal face, and not rates of growth."}, "known_errors": ["This method's transition states missed our check against measurements: r²SCAN+rVV10 put 18 of 19, mostly of small molecules on silicon and metals, lower against the gas than experiments do, and was off by 0.38 eV on average (76% of their mean size, or 3.7 decades in a rate at 250 °C), and rev-vdW-DF2 by 0.30 eV (59%). A second check judged r²SCAN+rVV10's mean errors by pass marks that we fixed beforehand. Its measurements are mostly of small molecules, and its desorptions mostly of weakly bound ones, near 200 K. The 55 free-energy barriers to desorption from metals were 22% off, mostly too high, which passes, but is no better than guessing one value for all (rev-vdW-DF2 was 30% off, mostly too low, and misses). Without Au and Ag r²SCAN+rVV10's error is 32%, which would miss. The 31 on bare oxides and graphite were 18% off, which passes (rev-vdW-DF2 was 29% off, and misses). The 20 prefactors of desorption were 1.5 decades off, mostly too high, which only just passes, but is no better than guessing one value for all. The 16 free-energy barriers to a first reaction on metals were 26% off, mostly too low, which misses (rev-vdW-DF2 was 26% off, mostly too low, and misses). The 14 free-energy barriers to a layer's decomposition on metals were 51% off, mostly too high, which misses, and is no better than guessing one value for all (rev-vdW-DF2 was 50% off, and misses). The worst was four times too high, in a perfect layer that left its fragments no free site, and 3 more layers gave no value. The 10 chances that a precursor reacts at a collision were 4.2 decades off, too high in 8, which misses, and is no better than guessing one value for all (rev-vdW-DF2 was 4.0 decades off, too high in 8, and misses). About half of those references are our estimates from the dose that saturates a face, whereas the calculation is for its best site. The 12 chances that H₂ or CH₄ reacts at a collision with a metal were 1.6 decades off, too high in 12, which passes (rev-vdW-DF2 was 1.0 decades off, too high in 10, and passes). The 43 full layers' densities were 27% off, which misses. On metals the outcome was right for 42 of 43 molecules that react on heating, and 18 of 27 that leave whole, which misses. Another 5 of its slowest cases hadn't ended. No rate was checked for a precursor of Mo, Ru or Hf, on a native oxide, or for any precursor on a layer.", "The layer is one packing in a small periodic cell, on an ideal slab, and a missing molecule repeats in every cell. A real layer has a range of gaps, and boundaries and dirt, and can spread aside to make room. A co-reactant can also change it, as by hydrolysing a silane's remaining ligands. So these numbers don't say whether a real film grows. No barrier in a layer has been checked against a measurement.", "Forty cases on layers were searched again, from another seed and with twice the effort. In r²SCAN+rVV10, 76 bound states moved by 0.06 eV on average (5% of the binding), and three were lower by 0.2 to 0.9 eV. 126 reactions' tops moved by 0.15 eV (13% of their mean distance from the gas's level): 12 were lower by 0.2 to 1.3 eV, and 14 higher by 0.2 to 1.0. So the fastest rate at 250 °C moved over a hundredfold on 17 of 75 faces. Both searches share their potentials and their rules for sites, and can miss the same path.", "Outside the rates, energies are electronic ones, extrapolated to no smearing, with no zero-point, thermal or entropy terms and no spin–orbit coupling. They hold for this slab and coverage, and the slab's size wasn't varied for this case.", "These are calculated steps on ideal slabs, and no forecast of whether or where a film grows, even where the methods agree. A rule that we built on such steps called 22 of 50 published cases of selective deposition rightly (44%), where always saying “no selectivity” gets 25."], "on_the_full_layer": {"doubts": ["Some of these results are doubtful; see the notes after them."], "the_layer_alone": {"room_above_the_roomiest_site_Å": 3.7, "gap_eV": {"r²SCAN+rVV10": 2.85, "HSE06-D3(BJ)": 3.61}, "band_edges_from_the_vacuum_eV": {"r²SCAN+rVV10": {"highest_filled": -5.12, "lowest_empty": -2.28}, "HSE06-D3(BJ)": {"highest_filled": -5.51, "lowest_empty": -1.9}}, "dipole_e_Å": -0.13}, "binding": {"doubts": ["Some of these results are doubtful; see the notes after them."], "value": {"quantity": "adsorption energy of the whole precursor, which is negative where it binds", "eV": {"r²SCAN+rVV10": -2.2, "HSE06-D3(BJ)": -2.31, "optB88-vdW": -2.0, "rev-vdW-DF2": -1.83}, "agreement": "The slab's 4 methods with dispersion agree on the sign, and span 0.48 eV, or 22% of r²SCAN+rVV10's value."}, "held_by": "bonding of its Mo to the face's O, bonding of its O to the face's Zr, bonding of its Mo to an inhibitor's N, bonding of its Cl to the face's Zr, hydrogen bonding of its O to the face's H, hydrogen bonding of its Cl to an inhibitor's H, hydrogen bonding of its Cl to the face's H and hydrogen bonding of its O to an inhibitor's H", "shortest_distances_Å": {"its Mo to an inhibitor's N": 2.27, "its O to the face's Zr": 2.33, "its Mo to the face's O": 2.07}, "height_of_its_Mo_above_the_undisturbed_layer's_highest_heavy_atom_Å": -1.7, "bader_charge_of_the_bound_molecule_e": -0.4, "notes_on_the_results": {"doubts": ["The search moved inhibitors by up to 4.4 Å across the face, and the energies include that. No barrier to those moves was calculated, so the layer may block more than this shows."]}}, "reactions": [{"sort": "exchange of its Cl with the face's O–H", "equation": "O–H* + MoO₂Cl₂ → O–MoO₂Cl* + HCl"}, {"sort": "an attack at the N that anchors the inhibitor, with a ligand going to the face's Zr", "equation": "[C₆H₆N]* + MoO₂Cl₂ → Cl* + [C₆H₆N]MoO₂Cl*"}], "not_searched": ["The clean face's reaction O–H* + MoO₂Cl₂ → O–MoOCl₂(OH)* wasn't searched here.", "The clean face's reaction MoO₂Cl₂ → MoO₂Cl* + Cl* wasn't searched here."], "rates": {"celsius": [250, 400, 550], "gas_pressure_Pa": 10, "log10_collisions_with_a_site_per_second": [4.2, 4.2, 4.1], "the_whole_molecule": {"vibrations": "estimated", "entropy_of_adsorption_J_per_mol_K_at_400_C_and_1_bar": -205, "desorption": {"log10_prefactor_per_second_at_400_C": 18.7, "arrhenius_activation_energy_eV_at_400_C": {"r²SCAN+rVV10": 2.14, "rev-vdW-DF2": 1.76, "optB88-vdW": 1.93, "HSE06-D3(BJ)": 2.24}, "log10_rate_constant_per_second": {"r²SCAN+rVV10": [-1.9, 2.7, 5.6], "rev-vdW-DF2": [1.7, 5.5, 7.9], "optB88-vdW": [0.1, 4.2, 6.8], "HSE06-D3(BJ)": [-2.9, 1.9, 5.0], "spread": [4.6, 3.6, 2.9]}}, "log10_share_of_sites_taken_if_it_did_not_react": {"r²SCAN+rVV10": [0.0, 0.0, -1.5], "rev-vdW-DF2": [0.0, -1.4, -3.8], "optB88-vdW": [0.0, -0.3, -2.7], "HSE06-D3(BJ)": [0.0, 0.0, -0.9], "spread": [0.0, 1.4, 2.9]}}, "reactions": [{"equation": "O–H* + MoO₂Cl₂ → O–MoO₂Cl* + HCl"}]}, "notes_on_the_results": {"doubts": ["D3's coefficients for Mo switch near these structures, by a step of about 0.13 eV for each such atom, so HSE06-D3(BJ)'s values are less sure."]}}, "on_the_layer_with_one_molecule_missing": {"doubts": ["Some of these results are doubtful; see the notes after them."], "the_layer_alone": {"room_above_the_roomiest_site_Å": 5.1, "gap_eV": {"r²SCAN+rVV10": 2.97, "HSE06-D3(BJ)": 3.75}, "band_edges_from_the_vacuum_eV": {"r²SCAN+rVV10": {"highest_filled": -5.17, "lowest_empty": -2.19}, "HSE06-D3(BJ)": {"highest_filled": -5.55, "lowest_empty": -1.81}}, "dipole_e_Å": -0.06}, "binding": {"value": {"quantity": "adsorption energy of the whole precursor, which is negative where it binds", "eV": {"r²SCAN+rVV10": -2.16, "HSE06-D3(BJ)": -2.31, "optB88-vdW": -2.04, "rev-vdW-DF2": -1.82}, "agreement": "The slab's 4 methods with dispersion agree on the sign, and span 0.49 eV, or 23% of r²SCAN+rVV10's value."}, "held_by": "bonding of its Mo to the face's O, bonding of its O to the face's Zr and hydrogen bonding of its Cl to the face's H", "shortest_distances_Å": {"its O to the face's Zr": 2.34, "its Mo to the face's O": 2.05}, "height_of_its_Mo_above_the_undisturbed_layer's_highest_heavy_atom_Å": -1.1, "bader_charge_of_the_bound_molecule_e": -0.24, "changes_among_the_surface's_own_bonds": "Zr105–O118 parted"}, "reactions": [{"sort": "exchange of its Cl with the face's O–H", "equation": "O–H* + MoO₂Cl₂ → O–MoO₂Cl* + HCl", "outcome": "Its products lie above any top that was found, so it rises to them.", "values": [{"quantity": "reaction energy with its last product in the gas, from the layer and the gas apart", "eV": {"r²SCAN+rVV10": -0.81, "HSE06-D3(BJ)": -1.0, "optB88-vdW": -0.79, "rev-vdW-DF2": -0.67}, "agreement": "The slab's 4 methods with dispersion agree on the sign, and span 0.33 eV, or 41% of r²SCAN+rVV10's value."}], "notes": ["HSE06-D3(BJ)'s values are less sure, since the program warned of the surface without what leaves (dispersion reference change)."], "states": [{"state": "the surface without what leaves", "energy_eV": -0.81, "lengths_Å": {"Mo149–O118": 1.9}, "height_of_its_Mo_above_the_undisturbed_layer's_highest_heavy_atom_Å": -1.6, "other_changes_among_the_surface's_own_bonds": "O118–H121 formed, and Zr98–O118, Zr105–O118 and O117–H121 parted", "bonded_neighbours_Å": {"O118": "H121 0.98, Mo149 1.90", "Mo149": "O150 1.72, O151 1.81, O118 1.90, O117 1.94, Cl153 2.30"}, "bader_charges_e": {"O118": -1.12, "Mo149": 2.71}, "gap_eV": {"r²SCAN+rVV10": 1.23, "HSE06-D3(BJ)": 1.91}, "dipole_e_Å": -0.51}], "notes_on_the_results": {"doubts": ["In the learned potential its products didn't keep the equation's bonds while they lay together on the surface, so only their energy apart is given."]}}, {"sort": "an attack at the inhibitor's own N–H", "equation": "[C₆H₅N]H* + MoO₂Cl₂ → [C₆H₅N]MoO₂Cl* + HCl", "outcome": "No barrier to the change of bonds was calculated, since in the learned potential this path's top lay over 0.4 eV under the gas, and the precursor didn't stay whole at its start.", "values": [{"quantity": "reaction energy with its last product in the gas, from the layer and the gas apart", "eV": {"r²SCAN+rVV10": -1.74, "HSE06-D3(BJ)": -1.99, "optB88-vdW": -1.61, "rev-vdW-DF2": -1.47}, "agreement": "The slab's 4 methods with dispersion agree on the sign, and span 0.52 eV, or 30% of r²SCAN+rVV10's value."}], "states": [{"state": "the surface without what leaves", "energy_eV": -1.74, "lengths_Å": {"Mo149–N136": 1.87}, "height_of_its_Mo_above_the_undisturbed_layer's_highest_heavy_atom_Å": -1.6, "bonded_neighbours_Å": {"N136": "C137 1.39, Mo149 1.87, Zr97 2.31", "Mo149": "O150 1.69, O151 1.79, O107 2.16, N136 1.87, Cl153 2.42"}, "bader_charges_e": {"N136": -1.31, "Mo149": 2.54}, "gap_eV": {"r²SCAN+rVV10": 1.86, "HSE06-D3(BJ)": 2.58}, "dipole_e_Å": -0.36}], "positions_Å": {"the surface without what leaves": "Zr97 7.64 2.04 14.33; Zr100 10.22 -0.46 14.49; Zr103 10.75 3.65 14.75; O107 9.70 1.59 15.11; N136 7.65 2.30 16.63; C137 6.65 2.95 17.34; Mo149 9.40 2.00 17.21; O150 9.19 2.00 18.89; O151 10.34 3.48 16.88; Cl153 10.41 -0.21 17.28"}, "notes_on_the_results": {"doubts": ["In the learned potential its products didn't keep the equation's bonds while they lay together on the surface, so only their energy apart is given."]}}, {"sort": "the reaction of a pose as DFT relaxed it", "equation": "MoO₂Cl₂ → its products* (Mo–Cl parted)", "outcome": "A pose that the learned potential had reached from the gas, with springs keeping the precursor whole, reacted as DFT relaxed it. No barrier before that pose was searched for.", "values": [{"quantity": "reaction energy with all the products on the surface, from the layer and the gas apart", "eV": {"r²SCAN+rVV10": -2.4, "HSE06-D3(BJ)": -2.56, "optB88-vdW": -2.22, "rev-vdW-DF2": -2.01}, "agreement": "The slab's 4 methods with dispersion agree on the sign, and span 0.55 eV, or 23% of r²SCAN+rVV10's value."}], "states": [{"state": "the products on the surface", "energy_eV": -2.4, "height_of_its_Mo_above_the_undisturbed_layer's_highest_heavy_atom_Å": -1.6, "bonded_neighbours_Å": {"Mo149": "O151 1.69, O150 1.75, O107 2.08, N136 2.24, Cl153 2.29, Cl152 2.71"}, "bader_charges_e": {"Mo149": 2.57}, "gap_eV": {"r²SCAN+rVV10": 1.19, "HSE06-D3(BJ)": 1.85}, "dipole_e_Å": -0.39}]}], "not_searched": ["The clean face's reaction O–H* + MoO₂Cl₂ → O–MoOCl₂(OH)* wasn't searched here.", "The clean face's reaction MoO₂Cl₂ → MoO₂Cl* + Cl* wasn't searched here."], "rates": {"celsius": [250, 400, 550], "gas_pressure_Pa": 10, "log10_collisions_with_a_site_per_second": [4.2, 4.2, 4.1], "the_whole_molecule": {"vibrations": "estimated", "entropy_of_adsorption_J_per_mol_K_at_400_C_and_1_bar": -205, "desorption": {"log10_prefactor_per_second_at_400_C": 18.7, "arrhenius_activation_energy_eV_at_400_C": {"r²SCAN+rVV10": 2.09, "rev-vdW-DF2": 1.75, "optB88-vdW": 1.98, "HSE06-D3(BJ)": 2.24}, "log10_rate_constant_per_second": {"r²SCAN+rVV10": [-1.5, 3.0, 5.9], "rev-vdW-DF2": [1.8, 5.6, 8.0], "optB88-vdW": [-0.4, 3.9, 6.6], "HSE06-D3(BJ)": [-3.0, 1.9, 4.9], "spread": [4.8, 3.7, 3.1]}}, "log10_share_of_sites_taken_if_it_did_not_react": {"r²SCAN+rVV10": [0.0, 0.0, -1.8], "rev-vdW-DF2": [0.0, -1.4, -3.8], "optB88-vdW": [0.0, -0.2, -2.4], "HSE06-D3(BJ)": [0.0, 0.0, -0.9], "spread": [0.0, 1.4, 2.9]}}, "reactions": [{"equation": "O–H* + MoO₂Cl₂ → O–MoO₂Cl* + HCl", "note": "Its energy rises all the way to its products, with no transition state.", "vibrations": "from the clean face and estimated", "log10_rate_per_site_per_second_if_it_were_the_only_reaction": {"r²SCAN+rVV10": [4.0, 4.2, 4.1], "rev-vdW-DF2": [4.2, 4.2, 4.1], "optB88-vdW": [4.2, 4.2, 4.1], "HSE06-D3(BJ)": [4.1, 4.2, 4.1], "spread": [0.2, 0.0, 0.0]}}, {"equation": "[C₆H₅N]H* + MoO₂Cl₂ → [C₆H₅N]MoO₂Cl* + HCl, where the inhibitor's group is in square brackets", "note": "No barrier was found on the path to its product, so its rate is an upper limit.", "vibrations": "estimated", "log10_chance_that_a_colliding_molecule_reacts_before_it_leaves": {"r²SCAN+rVV10": [0.0, 0.0, 0.0], "rev-vdW-DF2": [0.0, 0.0, 0.0], "optB88-vdW": [0.0, 0.0, 0.0], "HSE06-D3(BJ)": [0.0, 0.0, 0.0], "spread": [0.0, 0.0, 0.0]}, "log10_rate_per_site_per_second_if_it_were_the_only_reaction": {"r²SCAN+rVV10": [4.2, 4.2, 4.1], "rev-vdW-DF2": [4.2, 4.2, 4.1], "optB88-vdW": [4.2, 4.2, 4.1], "HSE06-D3(BJ)": [4.2, 4.2, 4.1], "spread": [0.0, 0.0, 0.0]}}, {"equation": "MoO₂Cl₂ → its products* (Mo–Cl parted)", "note": "No barrier was found on the path to its product. By r²SCAN+rVV10 at 400 °C its product mostly falls back, so its rate rests on the assumed further step, and would be higher if that is quicker.", "vibrations": "estimated", "log10_rate_per_site_per_second_if_it_were_the_only_reaction": {"r²SCAN+rVV10": [4.2, 2.9, -0.3], "rev-vdW-DF2": [3.9, 0.0, -2.7], "optB88-vdW": [4.2, 1.6, -1.4], "HSE06-D3(BJ)": [4.2, 3.9, 0.7], "spread": [0.3, 3.9, 3.4]}}]}, "notes_on_the_results": {"doubts": ["D3's coefficients for Mo switch near these structures, by a step of about 0.12 eV for each such atom, so HSE06-D3(BJ)'s values are less sure."]}}, "notes_on_the_results": {"doubts": ["Every OH bridges two Zr, whereas half of those on the like face of HfO₂ are terminal, so the two differ in their sites as well as their cation."]}, "run_times": ["annealing of the layer with the learned potential PET-MAD and D3(BJ), 2 runs (148 to 159 atoms): 531 to 683 s each on 16 vCPUs (AMD EPYC).", "search for the precursor's poses on the layer with the learned potential PET-MAD and D3(BJ), 2 runs (153 to 164 atoms): 836 to 1,329 s each on 16 vCPUs (AMD EPYC).", "search for the precursor's reaction in the layer with the learned potential PET-MAD and D3(BJ), 4 runs (153 to 164 atoms): 3,059 to 3,842 s each on 16 vCPUs (AMD EPYC).", "r²SCAN+rVV10 relaxation of a molecule in the DFT code, with the learned potential PET-MAD choosing the steps, 2 runs (2 to 5 atoms): 15 to 22 s each on 8 vCPUs (AMD EPYC).", "r²SCAN+rVV10 single point of a molecule in the DFT code, with a search for lower electronic states, 2 runs (2 to 5 atoms): 16 to 33 s each on 8 vCPUs (AMD EPYC).", "r²SCAN+rVV10 relaxation, with the learned potential PET-MAD choosing the steps, 13 runs (148 to 164 atoms): 24 to 205 s each on 16 vCPUs (AMD EPYC, Intel Xeon).", "anneals by molecular dynamics, and relaxations with a learned potential, and not DFT, 6 runs (153 to 164 atoms): 120 to 165 s each on one shared H100.", "r²SCAN+rVV10 single point, with a search for lower electronic states, 12 runs (148 to 164 atoms): 156 to 771 s each on 16 vCPUs (AMD EPYC, Intel Xeon).", "r²SCAN+rVV10 held relaxation, with the learned potential PET-MAD choosing the steps, 4 runs (153 to 164 atoms): 82 to 384 s each on 16 vCPUs (AMD EPYC, Intel Xeon).", "rev-vdW-DF2 single point, with a search for lower electronic states, 2 runs (148 to 159 atoms): 78 to 99 s each on 16 vCPUs (AMD EPYC).", "optB88-vdW single point, with a search for lower electronic states, 2 runs (148 to 159 atoms): 86 to 87 s each on 16 vCPUs (AMD EPYC).", "HSE06-D3(BJ) single point, with a search for lower electronic states, 2 runs (148 to 159 atoms): 18 to 20 s each on one H200.", "rev-vdW-DF2 single point of a molecule in the DFT code, with a search for lower electronic states, 2 runs (2 to 5 atoms): 15 to 16 s each on 8 vCPUs (AMD EPYC).", "optB88-vdW single point of a molecule in the DFT code, with a search for lower electronic states, 2 runs (2 to 5 atoms): 11 to 15 s each on 8 vCPUs (AMD EPYC).", "HSE06-D3(BJ) single point of a molecule in the DFT code, with a search for lower electronic states, 2 runs (2 to 5 atoms): 14 to 23 s each on 8 vCPUs (AMD EPYC).", "rev-vdW-DF2 single points on 5 structures in the DFT code, with a search for lower electronic states, 2 runs (153 to 164 atoms): 423 to 626 s each on 16 vCPUs (AMD EPYC).", "optB88-vdW single points on 5 structures in the DFT code, with a search for lower electronic states, 2 runs (153 to 164 atoms): 422 to 476 s each on 16 vCPUs (AMD EPYC, Intel Xeon).", "HSE06-D3(BJ) single points on 5 structures in the DFT code, with a search for lower electronic states (164 atoms): 97 s on one H100.", "HSE06-D3(BJ) single points on 5 structures in the DFT code, with a search for lower electronic states (153 atoms): 2,011 s on 16 vCPUs (AMD EPYC)."]}